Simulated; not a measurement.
{"formula": "FePd12Cu3", "space_group": "P4/mmm", "property": "relaxed structure and formation energy", "method": {"name": "r²SCAN", "program": "dft", "known_error": "On magnetic metals in our tests, it missed measured formation enthalpies by 0.08 eV per atom and volumes by 2% on average. Its competing phases and elements may have used any of our builds. Put on one zero, their energies agreed within 0.13 meV per atom in nine of ten, but about one magnetic run in fifty ended in another state."}, "notes": ["A learned potential took the relaxation's first steps, and DFT finished it. No distortion of lower symmetry was looked for, except any that an order of spins or orbitals brings, so the crystal may be unstable against one.", "The hull is built from a list of measured and predicted phases of these elements, in the same method. Most of those were relaxed by a learned potential and then loosely by DFT, which in a few left the potential's cell as it was.", "In our tests the cohesive energies of 22 transition metals missed by 0.4 eV per atom on average, and a compound carries its elements' errors in proportion.", "The states at the Fermi level are averaged over about 0.1 eV.", "A label such as Pd1 counts that element's sites, in the structure's order.", "The formation energy is relative to ferromagnetic bcc Fe, fcc Pd (ferromagnetic in r²SCAN, unlike the real metal; the moments lower that metal by about 10 meV per Pd atom) and fcc Cu.", "Our list of phases has no other structure of this formula, so none was compared.", "r²SCAN puts the magnetic metals Cr, Fe and Co too low in energy beside many of their compounds, so one that has been made can seem unstable, most of all where that element is among its competing phases. In our tests, the formation energies of CoSb, Co₂P, Zr₂Co, HfCo₂, FeGe, FeSi and Cr₃Si lay about 0.1 to 0.2 eV per atom above measured ones, but those of Pt's alloys with Cr or Fe (CrPt₃, FePt, FePt₃ and Fe₃Pt) lay about as far below.", "r²SCAN can give a metal moments that are too large, or that the real one lacks, and can choose the wrong order."], "structure": {"cell": {"a": 3.852, "c": 15.309}, "sites": [["Fe", "1a", 0, 0, 0], ["Pd", "1c", 0.5, 0.5, 0], ["Pd", "1d", 0.5, 0.5, 0.5], ["Pd", "2h", 0.5, 0.5, 0.2502], ["Pd", "4i", 0, 0.5, 0.1244], ["Pd", "4i", 0, 0.5, 0.3755], ["Cu", "1b", 0, 0, 0.5], ["Cu", "2g", 0, 0, 0.2508]], "relaxed_in": "r²SCAN", "before_relaxation": {"source": "a calculated one from the Alexandria database", "space_group": "P4/mmm", "cell": {"a": 3.896, "c": 15.502}, "sites": [["Fe", "1a", 0, 0, 0], ["Pd", "1c", 0.5, 0.5, 0], ["Pd", "1d", 0.5, 0.5, 0.5], ["Pd", "2h", 0.5, 0.5, 0.2499], ["Pd", "4i", 0, 0.5, 0.124], ["Pd", "4i", 0, 0.5, 0.3752], ["Cu", "1b", 0, 0, 0.5], ["Cu", "2g", 0, 0, 0.2505]]}}, "values": {"formation_energy_eV_per_atom": -0.085, "energy_above_hull_meV_per_atom": 20, "cohesive_energy_eV_per_atom": 4.18, "band_gap_eV": 0.0, "states_at_fermi_level_per_eV_per_atom": 0.95, "unenhanced_sommerfeld_coefficient_mJ_per_K2_per_mol_of_atoms": 2.23, "density_g_per_cm3": 11.14, "volume_Å3_per_atom": 14.2, "magnetic_order": "ferromagnetic", "kind_of_order_is_decided_in_this_method": true, "net_moment_μB_per_formula_unit": 5.58, "dimensions_of_bonding": 3, "is_polar": false, "nearest_neighbours_Å": {"Fe–Pd": 2.71, "Pd–Cu": 2.71, "Pd–Pd": 2.71}, "neighbours": {"Fe": "12 Pd (8 at 2.71 and 4 at 2.72 Å) [cuboctahedron]", "Pd1": "8 Pd at 2.71 Å and 4 Fe at 2.72 Å [cuboctahedron]", "Pd2, Pd3 and Pd5": "8 Pd at 2.71 to 2.72 Å and 4 Cu at 2.71 to 2.72 Å [cuboctahedron]", "Pd4": "2 Fe at 2.71 Å, 8 Pd (2 at 2.71 and 6 at 2.72 Å) and 2 Cu at 2.73 Å [cuboctahedron]", "Cu1 and Cu2": "12 Pd at 2.71 to 2.73 Å [cuboctahedron]"}, "shortest_distances_of_other_pairs_Å": {"Cu–Cu": 3.81, "Fe–Cu": 3.84, "Fe–Fe": 3.85}, "lowest_mixture_of_other_formulas": [{"formula": "FePd8", "space_group": "I4/mmm", "share_of_atoms": 0.562, "formation_energy_eV_per_atom": -0.104, "structure_is_from": "OQMD"}, {"formula": "PdCu", "space_group": "Pm-3m", "share_of_atoms": 0.375, "formation_energy_eV_per_atom": -0.124, "structure_is_from": "the Materials Project"}, {"formula": "Pd", "share_of_atoms": 0.062}], "energy_above_that_mixture_meV_per_atom": 20}, "run_times": {"relaxation_and_ground_state": ["The learned potential PET-OMat, first guess at the structure, which DFT may not use (16 atoms): 10 s on 4 vCPUs (AMD EPYC).", "r²SCAN single point, 5 runs (16 atoms): from 16 s (36 k-points, spin-polarised) to 69 s (196 k-points, spin-polarised, light settings) on 4 vCPUs (Intel Xeon), summing to 4.0 min.", "r²SCAN single point, 9 runs (spin-polarised): from 11 s (16 atoms, 256 k-points, light settings) to 3.9 min (32 atoms, 576 k-points) on 16 vCPUs, summing to 7.6 min.", "r²SCAN relaxation (16 atoms, 196 k-points, spin-polarised, 5 steps): 28 s on 16 vCPUs (Intel Xeon).", "r²SCAN single point (32 atoms, 324 k-points, spin-polarised): 37 min on 32 vCPUs (Intel Xeon).", "r²SCAN single point with band energies (16 atoms, 1,152 k-points, bands at 111 k-points, spin-polarised): 50 s on 16 vCPUs (AMD EPYC).", "Together these used 22 vCPU-hours."]}}